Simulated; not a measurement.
{"formula": "Ba2GeAs2", "space_group": "P2_1/c", "property": "point defect", "of": {"defect": "interstitial H"}, "method": {"name": "DD-RSH-CAM supercell at one k-point, with the atoms held where r²SCAN+rVV10 left them after a search in PBEsol, and corrected for its size", "program": "VASP 6.6.1, with our DFT code for the band gap and the permittivities, and pydefect 0.10.1 for the correction", "known_error": "Hydrogen's levels were 0.13 eV from measured ones on average in eight semiconductors."}, "notes": ["Charges from +3 to −1 were calculated, in a supercell of 60 atoms whose images lie 9.7 Å apart. There, at one mean-value k-point, away from Γ, VASP relaxed 20 defect structures with PBEsol, and then, with r²SCAN+rVV10, the best at each charge that the defect held. A relaxation stops, often at its first step in the second functional, once it is predicted to gain under 4 meV more in the first or 8 meV in the second, and that gain is counted. One that runs out of steps may have up to 50 meV left. The size correction (after Kumagai and Oba) uses a static permittivity of 14.9 to 18.9 by axis.", "Only its likeliest places were calculated, so a lower one may have been missed. Only the nearest neighbours are listed, so longer bonds may be left out."], "caution": "Some of these results are doubtful; see the notes after them.", "values": {"host_band_gap_eV": 0.99, "stable_charges": [1, 0, -1], "transition_levels": [{"charges": "+1/0", "above_valence_band_eV": 0.54, "below_conduction_band_eV": 0.46}, {"charges": "0/-1", "above_valence_band_eV": 0.68, "below_conduction_band_eV": 0.31}]}, "structure": {"cell": {"a": 8.743, "b": 9.69, "c": 7.662, "beta": 106.04}, "sites": [["Ba", "4e", 0.0034, 0.1418, 0.2577], ["Ba", "4e", 0.4824, 0.6625, 0.1022], ["Ge", "4e", 0.3604, 0.0318, 0.9756], ["As", "4e", 0.2363, 0.6003, 0.6637], ["As", "4e", 0.2436, 0.099, 0.6671]], "relaxed_in": "r²SCAN+rVV10", "starting_structure": "a calculated one from the Materials Project"}, "ground_state": {"method": "r²SCAN+rVV10", "program": "our DFT code", "energy_above_hull_meV_per_atom": 0, "magnetic_order": "none"}, "notes_on_the_results": {"notes": ["VASP then ran DD-RSH-CAM on three of the defect's structures and on the perfect cell, with the atoms held. Those are the states that were stable in r²SCAN or might become so, and the hybrid hasn't tested any other charge. The valence-band top is the perfect cell's highest level, moved by r²SCAN's step from its k-point to the true top, and the gap of 1.0 eV is DD-RSH-CAM's by our DFT code. DD-RSH-CAM's share of exact exchange falls from 100% at short range to 10% at long range, which is the inverse of the crystal's electronic permittivity, and is half way between at 0.4 Å.", "As the Fermi level rises through the gap, the defect's charge goes from +1 to 0, then −1. (+1/0) lies 0.54 eV above the valence-band top and 0.46 eV below the conduction-band bottom. (0/−1) lies 0.68 eV above the valence-band top and 0.31 eV below the conduction-band bottom.", "Counting from the valence-band top, the study from r²SCAN+rVV10's energies, in HSE06's gap of 0.9 eV, has (+1/0) at 0.38 eV; (0/−1) at 0.55 eV. That puts (+1/0) 0.54 eV and (0/−1) 0.36 eV below HSE06's conduction-band bottom.", "At a charge of +1, it has 1 As at 1.53 Å. At a charge of 0, with one unpaired electron and 33% of the atoms' spin on one Ge, it has 1 Ge at 1.64 Å. At a charge of −1, it has 1 Ge at 1.65 Å.", "The charge 0 is stable by only 0.07 eV, which is within this method's error, so it may not be stable at all.", "The remaining notes are on the crystal's structure and ground state.", "At its size, the gap in r²SCAN+rVV10 is typically 20 to 40% too narrow, by our tests, and can be under half the real one."]}, "run_times": {"this_property": ["Our DFT code, r²SCAN DFPT permittivity and Born charges with their ground state (20 atoms, 40 k-points, further k-points of its own for the field's response): 8 s on one H100 GPU.", "Our DFT code, RPA@r²SCAN dielectric matrix at one q-point with its ground state (20 atoms, 1 k-point, 2,603 empty bands, 100 eV screening cutoff): 2.0 min on 16 vCPUs (AMD EPYC).", "Our DFT code, DD-RSH-CAM single point (20 atoms, 24 k-points): 3.7 min on 32 vCPUs (AMD EPYC).", "Our DFT code, DD-RSH-CAM's screened stand-in single point with band energies (20 atoms, 24 k-points, bands at 2 k-points): 4.7 min on 32 vCPUs (AMD EPYC).", "Our DFT code, r²SCAN single point (20 atoms, 16 k-points): 16 s on 4 vCPUs (AMD EPYC).", "Our DFT code, r²SCAN single point (20 atoms, 72 k-points): 14 s on 16 vCPUs (AMD EPYC).", "Our DFT code, r²SCAN single point with band energies, 3 runs (20 atoms, 40 k-points): from 13 s (bands at 29 k-points) to 34 s (bands at 99 k-points) on 16 vCPUs (AMD EPYC), summing to 62 s.", "Our DFT code, HSE06 single point with band energies (20 atoms, 24 k-points, bands at 3 k-points): 4.5 min on 32 vCPUs (AMD EPYC).", "Our DFT code, r²SCAN single point with band energies (20 atoms, 36 k-points, bands at 4 k-points): 10 s on 16 vCPUs (Intel Xeon).", "Our DFT code, r²SCAN DFPT Γ-point phonons, permittivity and Born charges with their ground state (20 atoms, 40 k-points, further k-points of its own for the field's response): 3.9 min on 16 vCPUs (AMD EPYC).", "pydefect, finite-size charge corrections, 22 runs: 2 to 3 s each on 4 vCPUs (AMD EPYC), summing to 47 s.", "Its runs, timed or not, include those on the perfect crystal, and the semilocal search for the defect's structures."]}}